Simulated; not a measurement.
{"formula": "Y2IrSe", "space_group": "R-3m", "property": "optical response and colour of a metal", "method": {"name": "r²SCAN", "program": "dft", "known_error": "In our tests on 21 metals, its reflectance near 633 nm missed the measured one by 4 percentage points in the median, but by 19 to 28 in copper, TiN and AuAl₂, and in an earlier test by 38 in VN."}, "notes": ["The spectrum is that of independent particles, without local fields or spin–orbit coupling. The free electrons' damping isn't calculated, but taken as 0.1 eV. The transitions between bands are smeared by 0.1 eV, and their lifetimes, which would smooth peaks and dips, are left out.", "A reflectance is a flat surface's at normal incidence, and the colour is that of its mirror reflection in daylight. They and ε are means over polarisations. The film is free-standing and has that mean ε, and the sunlight is AM1.5G. The sphere is far smaller than the wavelength, and a value for a range is a mean over photon energy. The dip is the lowest clear local minimum from 390 to 750 nm, and its place is only rough.", "The lowest plasmon is taken as the first energy at which ε₁ rises through zero with an ε₂ under 2, or under 5 if that zero is sharp. The strongest peak of energy loss can lie far higher. Over 8 eV ε₁ often grazes zero, so the plasmon can be many eV wide, and another zero could have counted. Its energy hasn't been tested against measurement."], "values": {"unscreened_plasma_energy_of_free_electrons_eV": 4.0, "least_unscreened_plasma_energy_over_polarisations_eV": 3.83, "polarisation_of_plasmon_and_onset": "none, as they are those of the mean ε", "lowest_plasmon_eV": 12.98, "interband_onset_eV": null, "reflectance_percent": {"450 nm": 30, "550 nm": 43, "633 nm": 44, "650 nm": 44}, "permittivity_at_633_nm": {"ε1": 4.4, "ε2": 15}, "dip_in_reflectance": {"wavelength_nm": 450, "reflectance_percent": 30}, "interband_ε2": {"0.5 eV": 8.6, "0.75 eV": 11, "1 eV": 8.3, "1.25 eV": 3.7, "1.5 eV": 11, "2 eV": 14, "3 eV": 8.6, "5 eV": 7.9}, "colour_CIELAB": {"L*": 71, "a*": -3, "b*": 14, "C*": 14}, "sunlight_absorbed_by_an_opaque_piece_percent": 57, "daylight_through_a_10_nm_film_percent": 39, "width_of_hyperbolic_range_eV": 0.0, "absorption_of_a_small_sphere_in_water_um2_per_um3": {"400 to 700 nm": 15, "700 to 1350 nm": 8.3}, "mean_interband_ε2_from_800_to_2500_nm": 8.1}, "structure": {"cell": {"a": 3.994, "c": 20.897}, "sites": [["Y", "6c", 0, 0, 0.2582], ["Ir", "3a", 0, 0, 0], ["Se", "3b", 0, 0, 0.5]], "relaxed_in": "r²SCAN", "starting_structure": "a calculated one from the Alexandria database"}, "ground_state": {"method": "r²SCAN", "program": "dft", "energy_above_hull_meV_per_atom": 85, "magnetic_order": "none"}, "notes_on_the_results": {"notes": ["The free electrons' plasma energy is 4.00 eV (4.1 across c and 3.8 along c). The mean ε₁ first rises through zero at 1.15 eV, but with an ε₂ of 6.5 that is too damped to count as a plasmon. The lowest zero that is sharp, or has little loss, is the plasmon at 12.98 eV.", "Up to 8 eV, the mean ε₂ of the transitions between bands has local peaks of 11 at 0.8 eV, 15 at 1.9 eV, 13 at 4.0 eV and 13 at 5.8 eV. It is already over 1 at 0.3 eV, the lowest energy that is looked at, so no onset is given. A clear window, in which it stays under 1 just above the plasmon, is looked for only where the plasmon lies under 5 eV.", "At 633 nm, by axis, ε is 2.0 + 19i across c and 9.2 + 5.6i along c. Depending on the polarisation, it reflects 51% across c and 30% along c, a contrast of 21 points.", "Between 0.5 and 5 eV, a small sphere of it in water absorbs with its most prominent peak at 4.56 eV, where its cross-section for each volume is 48 μm² per μm³ and ε is −1.8 + 5.7i for the polarisation that absorbs most. The sphere's plasmon needs ε₁ near −3.5 and a small ε₂.", "From 4.07 eV to 4.65 eV, ε₁ is negative for one polarisation and positive for another, and that is the widest of several such stretches. But to count as hyperbolic it has to be larger in size than ε₂ in both, and no such range is 0.05 eV wide. Within that stretch it comes nearest at 4.44 eV, where ε is 3.6 + 7.9i across c and −4.1 + 7.7i along c."]}, "run_times": {"this_property": ["r²SCAN single point with independent-particle optics (4 atoms, 784 k-points, 71 bands, k·p interpolation between the k-points): 48 s on 4 vCPUs (AMD EPYC)."]}}